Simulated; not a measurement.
{"formula": "K2WCl6", "space_group": "C2/m", "property": "altermagnetism and spin splitting", "method": {"name": "r²SCAN+U+rVV10 (U = 3 eV on W)", "program": "dft", "known_error": "Its classing of a given order agreed with a second analysis for all 137 antiferromagnets in our tests, so it is as sure as the calculated order and structure."}, "notes": ["These values belong to the calculated collinear order, which may well not be the real one, and another order would have others.", "In the calculated order, spins are opposed in half of the W–W pairs at 6.84 Å and in half at 6.89 Å. The real crystal's pattern can be another.", "The values leave out spin–orbit coupling.", "The remaining notes are on the crystal's structure and ground state.", "The magnetic orders were compared without spin–orbit coupling, which is strong on W, and can change which is lowest.", "r²SCAN+U+rVV10 can choose the wrong magnetic order, or give one to a crystal that really has none.", "With a U, an order of the d orbitals can distort a crystal far more than it really does."], "caution": "The crystal's structure or ground state is in some doubt; see the notes after the results.", "structure": {"cell": {"a": 11.805, "b": 6.932, "c": 7.177, "beta": 126.92}, "sites": [["K", "4i", 0.2476, 0, 0.7411], ["W", "2a", 0, 0, 0], ["Cl", "4i", 0.2487, 0, 0.299], ["Cl", "8j", 0.029, 0.2426, 0.7924]], "relaxed_in": "r²SCAN+U+rVV10 (U = 3 eV on W)", "starting_structure": "a calculated one from the Materials Project"}, "values": {"is_altermagnet": false, "largest_spin_moment_within_a_sphere_μB": 1.25}, "ground_state": {"method": "r²SCAN+U+rVV10", "program": "dft", "energy_above_hull_meV_per_atom": 0, "magnetic_order": "antiferromagnetic"}, "notes_on_the_results": {"notes": ["It isn't an altermagnet, since a translation takes one spin's atoms to the other's, which makes the two spins' bands the same at every k-point. None of the orders that were searched is one.", "The remaining notes are on the crystal's structure and ground state.", "The crystal's relaxation began in space group Fm-3m with 9 atoms in the primitive cell, and didn't keep that symmetry.", "The gap in r²SCAN+U+rVV10 may be too narrow, but a U on Mo or W can also open a gap in a crystal that is really a metal."]}}